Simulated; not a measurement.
{"series": "dissociative adsorption, as the crystal changes (reaction: AsH₂C(CH₃)₃(g) → AsHC(CH₃)₃* + H*; face: (110); cover of the other sites: H; site: two bonded surface atoms)", "what_changes": "the crystal", "about": "These values are gathered from the members' own records, and the series may have further members that aren't given here. A pair of members is compared in the methods that have both. The methods disagree on it if two put it in opposite orders, each by more than any stated margin, and it's otherwise too close to tell if one is within that margin. Signs are counted likewise. A percentage is null where the mean size is within the margin. Agreement between methods doesn't show that they're right.", "quantities": [{"quantity": "the barrier from the lowest earlier minimum on the surface to the saddle, in eV", "methods_and_checks": ["Plane-wave PAW DFT on slabs in the DFT code, with no zero-point terms. A learned potential proposed the structures, r²SCAN+rVV10 converged them, and any other method is a single point on those. This sort of step missed our check against measurements. Against 3 measured activation energies of hydrides' and HCl's sticking on Si(001) and Ge(001), with zero-point terms added and the lowest of our mechanisms for each, r²SCAN+rVV10 was off by 0.33 eV on average (98% of their mean size), and too low in each. On the same structures the error was 0.26 eV (77%) in HSE06-D3(BJ), 0.21 eV (62%) in rev-vdW-DF2, 0.19 eV (57%) in RPBE. An apparent activation energy of sticking is only a rough measure of the saddle's energy from the gas. RPBE has no dispersion term, so can put a state that dispersion binds, as it does a large adsorbed molecule, far too high. The methods' agreement is therefore also counted without it. A value “on a cluster” is a hybrid's on the slab, corrected to the named method on a cluster that is cut from it, and so isn't independent of that hybrid's."], "members": [{"member": "Ge, at two bonded surface atoms (bare Ge and bare Ge)", "r²SCAN+rVV10": 0.71, "HSE06-D3(BJ)": 0.84, "rev-vdW-DF2": 0.73, "RPBE": 0.67, "ωB97M-V on a cluster": 1.11}, {"member": "Si, at two bonded surface atoms (bare Si and bare Si)", "r²SCAN+rVV10": 0.53, "CCSD(T) on a cluster": 0.73, "HSE06-D3(BJ)": 0.64, "rev-vdW-DF2": 0.49, "RPBE": 0.42, "ωB97M-V on a cluster": 0.87}], "agreement": {"margin": 0.03, "all methods but RPBE and ωB97M-V on a cluster and CCSD(T) on a cluster": {"on_each_member's_sign": {"agree": 2, "disagree": 0}, "on_each_pair's_order": {"agree": 1, "disagree": 0}}, "all methods": {"on_each_member's_sign": {"agree": 2, "disagree": 0}, "on_each_pair's_order": {"agree": 1, "disagree": 0}}, "HSE06-D3(BJ) against r²SCAN+rVV10": {"on_each_member's_sign": {"agree": 2, "disagree": 0}, "on_each_pair's_order": {"agree": 1, "disagree": 0}, "mean_difference": 0.12, "mean_absolute_difference_as_percent_of_the_mean_size": 19.4, "mean_absolute_difference_in_changes_between_members_as_percent_of_their_mean_size": 11.1}, "rev-vdW-DF2 against r²SCAN+rVV10": {"on_each_member's_sign": {"agree": 2, "disagree": 0}, "on_each_pair's_order": {"agree": 1, "disagree": 0}, "mean_difference": -0.01, "mean_absolute_difference_as_percent_of_the_mean_size": 4.8, "mean_absolute_difference_in_changes_between_members_as_percent_of_their_mean_size": 33.3}, "RPBE against r²SCAN+rVV10": {"on_each_member's_sign": {"agree": 2, "disagree": 0}, "on_each_pair's_order": {"agree": 1, "disagree": 0}, "mean_difference": -0.075, "mean_absolute_difference_as_percent_of_the_mean_size": 12.1, "mean_absolute_difference_in_changes_between_members_as_percent_of_their_mean_size": 38.9}, "ωB97M-V on a cluster against r²SCAN+rVV10": {"on_each_member's_sign": {"agree": 2, "disagree": 0}, "on_each_pair's_order": {"agree": 1, "disagree": 0}, "mean_difference": 0.37, "mean_absolute_difference_as_percent_of_the_mean_size": 59.7, "mean_absolute_difference_in_changes_between_members_as_percent_of_their_mean_size": 33.3}}}, {"quantity": "the largest rise on the whole way from the reactants to the products, any desorption included, in eV", "methods_and_checks": ["Plane-wave PAW DFT on slabs in the DFT code, with no zero-point terms. A learned potential proposed the structures, r²SCAN+rVV10 converged them, and any other method is a single point on those. This sort of step missed our check against measurements. Against 3 measured activation energies of hydrides' and HCl's sticking on Si(001) and Ge(001), with zero-point terms added and the lowest of our mechanisms for each, r²SCAN+rVV10 was off by 0.33 eV on average (98% of their mean size), and too low in each. On the same structures the error was 0.26 eV (77%) in HSE06-D3(BJ), 0.21 eV (62%) in rev-vdW-DF2, 0.19 eV (57%) in RPBE. An apparent activation energy of sticking is only a rough measure of the saddle's energy from the gas. RPBE has no dispersion term, so can put a state that dispersion binds, as it does a large adsorbed molecule, far too high. The methods' agreement is therefore also counted without it. A value “on a cluster” is a hybrid's on the slab, corrected to the named method on a cluster that is cut from it, and so isn't independent of that hybrid's."], "members": [{"member": "Ge, at two bonded surface atoms (bare Ge and bare Ge)", "r²SCAN+rVV10": 0.71, "HSE06-D3(BJ)": 0.84, "rev-vdW-DF2": 0.73, "RPBE": 0.67, "ωB97M-V on a cluster": 1.11}, {"member": "Si, at two bonded surface atoms (bare Si and bare Si)", "r²SCAN+rVV10": 0.53, "CCSD(T) on a cluster": 0.73, "HSE06-D3(BJ)": 0.64, "rev-vdW-DF2": 0.49, "RPBE": 0.42, "ωB97M-V on a cluster": 0.87}], "agreement": {"margin": 0.03, "all methods but RPBE and ωB97M-V on a cluster and CCSD(T) on a cluster": {"on_each_member's_sign": {"agree": 2, "disagree": 0}, "on_each_pair's_order": {"agree": 1, "disagree": 0}}, "all methods": {"on_each_member's_sign": {"agree": 2, "disagree": 0}, "on_each_pair's_order": {"agree": 1, "disagree": 0}}, "HSE06-D3(BJ) against r²SCAN+rVV10": {"on_each_member's_sign": {"agree": 2, "disagree": 0}, "on_each_pair's_order": {"agree": 1, "disagree": 0}, "mean_difference": 0.12, "mean_absolute_difference_as_percent_of_the_mean_size": 19.4, "mean_absolute_difference_in_changes_between_members_as_percent_of_their_mean_size": 11.1}, "rev-vdW-DF2 against r²SCAN+rVV10": {"on_each_member's_sign": {"agree": 2, "disagree": 0}, "on_each_pair's_order": {"agree": 1, "disagree": 0}, "mean_difference": -0.01, "mean_absolute_difference_as_percent_of_the_mean_size": 4.8, "mean_absolute_difference_in_changes_between_members_as_percent_of_their_mean_size": 33.3}, "RPBE against r²SCAN+rVV10": {"on_each_member's_sign": {"agree": 2, "disagree": 0}, "on_each_pair's_order": {"agree": 1, "disagree": 0}, "mean_difference": -0.075, "mean_absolute_difference_as_percent_of_the_mean_size": 12.1, "mean_absolute_difference_in_changes_between_members_as_percent_of_their_mean_size": 38.9}, "ωB97M-V on a cluster against r²SCAN+rVV10": {"on_each_member's_sign": {"agree": 2, "disagree": 0}, "on_each_pair's_order": {"agree": 1, "disagree": 0}, "mean_difference": 0.37, "mean_absolute_difference_as_percent_of_the_mean_size": 59.7, "mean_absolute_difference_in_changes_between_members_as_percent_of_their_mean_size": 33.3}}}, {"quantity": "the saddle's energy from the gas, in eV", "methods_and_checks": ["Plane-wave PAW DFT on slabs in the DFT code, with no zero-point terms. A learned potential proposed the structures, r²SCAN+rVV10 converged them, and any other method is a single point on those. This sort of step missed our check against measurements. Against 3 measured activation energies of hydrides' and HCl's sticking on Si(001) and Ge(001), with zero-point terms added and the lowest of our mechanisms for each, r²SCAN+rVV10 was off by 0.33 eV on average (98% of their mean size), and too low in each. On the same structures the error was 0.26 eV (77%) in HSE06-D3(BJ), 0.21 eV (62%) in rev-vdW-DF2, 0.19 eV (57%) in RPBE. An apparent activation energy of sticking is only a rough measure of the saddle's energy from the gas. RPBE has no dispersion term, so can put a state that dispersion binds, as it does a large adsorbed molecule, far too high. The methods' agreement is therefore also counted without it. A value “on a cluster” is a hybrid's on the slab, corrected to the named method on a cluster that is cut from it, and so isn't independent of that hybrid's."], "members": [{"member": "Ge, at two bonded surface atoms (bare Ge and bare Ge)", "r²SCAN+rVV10": -0.38, "HSE06-D3(BJ)": -0.47, "rev-vdW-DF2": -0.12, "RPBE": 0.64, "ωB97M-V on a cluster": -0.08}, {"member": "Si, at two bonded surface atoms (bare Si and bare Si)", "r²SCAN+rVV10": -0.72, "CCSD(T) on a cluster": -0.56, "HSE06-D3(BJ)": -0.85, "rev-vdW-DF2": -0.58, "RPBE": 0.18, "ωB97M-V on a cluster": -0.47}], "agreement": {"margin": 0.03, "all methods but RPBE and ωB97M-V on a cluster and CCSD(T) on a cluster": {"on_each_member's_sign": {"agree": 2, "disagree": 0}, "on_each_pair's_order": {"agree": 1, "disagree": 0}}, "all methods": {"on_each_member's_sign": {"agree": 0, "disagree": 2}, "on_each_pair's_order": {"agree": 1, "disagree": 0}}, "HSE06-D3(BJ) against r²SCAN+rVV10": {"on_each_member's_sign": {"agree": 2, "disagree": 0}, "on_each_pair's_order": {"agree": 1, "disagree": 0}, "mean_difference": -0.11, "mean_absolute_difference_as_percent_of_the_mean_size": 20.0, "mean_absolute_difference_in_changes_between_members_as_percent_of_their_mean_size": 11.8}, "rev-vdW-DF2 against r²SCAN+rVV10": {"on_each_member's_sign": {"agree": 2, "disagree": 0}, "on_each_pair's_order": {"agree": 1, "disagree": 0}, "mean_difference": 0.2, "mean_absolute_difference_as_percent_of_the_mean_size": 36.4, "mean_absolute_difference_in_changes_between_members_as_percent_of_their_mean_size": 35.3}, "RPBE against r²SCAN+rVV10": {"on_each_member's_sign": {"agree": 0, "disagree": 2}, "on_each_pair's_order": {"agree": 1, "disagree": 0}, "mean_difference": 0.96, "mean_absolute_difference_as_percent_of_the_mean_size": 174.5, "mean_absolute_difference_in_changes_between_members_as_percent_of_their_mean_size": 35.3}, "ωB97M-V on a cluster against r²SCAN+rVV10": {"on_each_member's_sign": {"agree": 2, "disagree": 0}, "on_each_pair's_order": {"agree": 1, "disagree": 0}, "mean_difference": 0.275, "mean_absolute_difference_as_percent_of_the_mean_size": 50.0, "mean_absolute_difference_in_changes_between_members_as_percent_of_their_mean_size": 14.7}}}, {"quantity": "the adsorption energy, in eV", "methods_and_checks": ["Plane-wave PAW DFT on slabs in the DFT code, with no zero-point terms. A learned potential proposed the structures, r²SCAN+rVV10 converged them, and any other method is a single point on those. This sort of step missed our check against measurements. Against 3 measured activation energies of hydrides' and HCl's sticking on Si(001) and Ge(001), with zero-point terms added and the lowest of our mechanisms for each, r²SCAN+rVV10 was off by 0.33 eV on average (98% of their mean size), and too low in each. On the same structures the error was 0.26 eV (77%) in HSE06-D3(BJ), 0.21 eV (62%) in rev-vdW-DF2, 0.19 eV (57%) in RPBE. An apparent activation energy of sticking is only a rough measure of the saddle's energy from the gas. RPBE has no dispersion term, so can put a state that dispersion binds, as it does a large adsorbed molecule, far too high. The methods' agreement is therefore also counted without it. A value “on a cluster” is a hybrid's on the slab, corrected to the named method on a cluster that is cut from it, and so isn't independent of that hybrid's."], "members": [{"member": "Ge, at two bonded surface atoms (bare Ge and bare Ge)", "r²SCAN+rVV10": -1.09, "HSE06-D3(BJ)": -1.32, "rev-vdW-DF2": -0.85, "RPBE": -0.04, "ωB97M-V on a cluster": -1.19}, {"member": "Si, at two bonded surface atoms (bare Si and bare Si)", "r²SCAN+rVV10": -1.25, "CCSD(T) on a cluster": -1.28, "HSE06-D3(BJ)": -1.49, "rev-vdW-DF2": -1.08, "RPBE": -0.25, "ωB97M-V on a cluster": -1.34}], "agreement": {"margin": 0.03, "all methods but RPBE and ωB97M-V on a cluster and CCSD(T) on a cluster": {"on_each_member's_sign": {"agree": 2, "disagree": 0}, "on_each_pair's_order": {"agree": 1, "disagree": 0}}, "all methods": {"on_each_member's_sign": {"agree": 2, "disagree": 0}, "on_each_pair's_order": {"agree": 1, "disagree": 0}}, "HSE06-D3(BJ) against r²SCAN+rVV10": {"on_each_member's_sign": {"agree": 2, "disagree": 0}, "on_each_pair's_order": {"agree": 1, "disagree": 0}, "mean_difference": -0.235, "mean_absolute_difference_as_percent_of_the_mean_size": 20.1, "mean_absolute_difference_in_changes_between_members_as_percent_of_their_mean_size": 6.3}, "rev-vdW-DF2 against r²SCAN+rVV10": {"on_each_member's_sign": {"agree": 2, "disagree": 0}, "on_each_pair's_order": {"agree": 1, "disagree": 0}, "mean_difference": 0.205, "mean_absolute_difference_as_percent_of_the_mean_size": 17.5, "mean_absolute_difference_in_changes_between_members_as_percent_of_their_mean_size": 43.8}, "RPBE against r²SCAN+rVV10": {"on_each_member's_sign": {"agree": 2, "disagree": 0}, "on_each_pair's_order": {"agree": 1, "disagree": 0}, "mean_difference": 1.02, "mean_absolute_difference_as_percent_of_the_mean_size": 87.6, "mean_absolute_difference_in_changes_between_members_as_percent_of_their_mean_size": 31.3}, "ωB97M-V on a cluster against r²SCAN+rVV10": {"on_each_member's_sign": {"agree": 2, "disagree": 0}, "on_each_pair's_order": {"agree": 1, "disagree": 0}, "mean_difference": -0.095, "mean_absolute_difference_as_percent_of_the_mean_size": 8.1, "mean_absolute_difference_in_changes_between_members_as_percent_of_their_mean_size": 6.2}}}, {"quantity": "the reaction energy, in eV", "methods_and_checks": ["Plane-wave PAW DFT on slabs in the DFT code, with no zero-point terms. A learned potential proposed the structures, r²SCAN+rVV10 converged them, and any other method is a single point on those. This sort of step missed our check against measurements. Against 3 measured activation energies of hydrides' and HCl's sticking on Si(001) and Ge(001), with zero-point terms added and the lowest of our mechanisms for each, r²SCAN+rVV10 was off by 0.33 eV on average (98% of their mean size), and too low in each. On the same structures the error was 0.26 eV (77%) in HSE06-D3(BJ), 0.21 eV (62%) in rev-vdW-DF2, 0.19 eV (57%) in RPBE. An apparent activation energy of sticking is only a rough measure of the saddle's energy from the gas. RPBE has no dispersion term, so can put a state that dispersion binds, as it does a large adsorbed molecule, far too high. The methods' agreement is therefore also counted without it. A value “on a cluster” is a hybrid's on the slab, corrected to the named method on a cluster that is cut from it, and so isn't independent of that hybrid's."], "members": [{"member": "Ge, at two bonded surface atoms (bare Ge and bare Ge)", "r²SCAN+rVV10": -2.0, "HSE06-D3(BJ)": -2.18, "rev-vdW-DF2": -1.58, "RPBE": -0.78}, {"member": "Si, at two bonded surface atoms (bare Si and bare Si)", "r²SCAN+rVV10": -2.71, "HSE06-D3(BJ)": -2.85, "rev-vdW-DF2": -2.48, "RPBE": -1.64}], "agreement": {"margin": 0.03, "all methods but RPBE": {"on_each_member's_sign": {"agree": 2, "disagree": 0}, "on_each_pair's_order": {"agree": 1, "disagree": 0}}, "all methods": {"on_each_member's_sign": {"agree": 2, "disagree": 0}, "on_each_pair's_order": {"agree": 1, "disagree": 0}}, "HSE06-D3(BJ) against r²SCAN+rVV10": {"on_each_member's_sign": {"agree": 2, "disagree": 0}, "on_each_pair's_order": {"agree": 1, "disagree": 0}, "mean_difference": -0.16, "mean_absolute_difference_as_percent_of_the_mean_size": 6.8, "mean_absolute_difference_in_changes_between_members_as_percent_of_their_mean_size": 5.6}, "rev-vdW-DF2 against r²SCAN+rVV10": {"on_each_member's_sign": {"agree": 2, "disagree": 0}, "on_each_pair's_order": {"agree": 1, "disagree": 0}, "mean_difference": 0.325, "mean_absolute_difference_as_percent_of_the_mean_size": 13.8, "mean_absolute_difference_in_changes_between_members_as_percent_of_their_mean_size": 26.8}, "RPBE against r²SCAN+rVV10": {"on_each_member's_sign": {"agree": 2, "disagree": 0}, "on_each_pair's_order": {"agree": 1, "disagree": 0}, "mean_difference": 1.15, "mean_absolute_difference_as_percent_of_the_mean_size": 48.6, "mean_absolute_difference_in_changes_between_members_as_percent_of_their_mean_size": 21.1}}}]}